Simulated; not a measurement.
{"material": "amorphous Ga₄₆Zn₃₂Mg₂₂ oxide", "family": "amorphous oxide semiconductors", "design": {"base": "Ga", "second": "Zn", "second_percent": 32, "third": "Mg", "third_percent": 22, "fourth": null, "fourth_percent": 0}, "nominal_atomic_percent": {"Ga": 20.63, "Mg": 9.87, "O": 55.16, "Zn": 14.35}, "method": "One cell of this glass, which learned potentials quenched from the melt and DFT then relaxed. One cell's values scatter about the glass's. Springs kept the hot anions from pairing. So fast a quench leaves more disorder than a real glass has, and the composition may really crystallise or unmix. VASP then calculated the cells in r²SCAN+rVV10 at one k-point, without spin. A cell counts as relaxed if no force is over 0.15 eV/Å. A learned potential proposes how the ions follow a strain or a field, and directions in which it slides are pinned. That can leave one cell's modulus a fifth too high. The moduli are Voigt's averages, an upper bound. Neighbours are counted within 1.32 times the cation's usual distance to its three nearest anions, and their means are over the cations. The mean bond length averages each kind of bond's median. The formation energy is from the elements' crystals and molecules, whose runs had their own cutoff and k-meshes, with no correction. The electrons' responses are plain r²SCAN's. The spectrum is of independent electrons on a finer mesh, with the empty bands raised by HSE06's shift. Tauc's line is fitted where α is 30,000 to 200,000 per cm, and no gap is given where it ends well below the cells' lowest transitions. The index is at 633 nm, from ε∞ in a finite field, with that spectrum's dispersion.", "check_against_measurements": {"summary": "Against measurements on dense films and bulk glasses of oxides and oxynitrides, this method's mean error, and its root-mean-square error in a change, were: density 1% low and 5% (45 cases); Young's modulus 18% low and 21% (29 cases); index 1% high and 3% (34 cases); dielectric constant κ 3% low and 37% (76 cases); Tauc gap 13% low and 23% (31 cases, and 1 with no value). Over amorphous materials of all sorts, they were 1% high and 2% for 50 bond lengths, and 1% high and 13% for 53 coordination numbers. No formation energy or thermal conductivity was compared.", "properties": {"density": {"bar": "met", "least_change_taken_as_resolved": "12%"}, "Young's modulus": {"bar": "missed, with an error in a change of 21% (23% among films), against a bar of 11% and 64% for predicting no change", "least_change_taken_as_resolved": "26%"}, "refractive index": {"bar": "missed, with an error in a change of 4.1% among films, against a bar of 3.5% and 19% for predicting no change", "least_change_taken_as_resolved": "7%"}, "dielectric constant κ": {"bar": "missed, with an error in a change of 37% (45% among films), against a bar of 15% and 90% for predicting no change", "least_change_taken_as_resolved": "57%"}, "mean bond length": {"bar": "missed, with an error in a change of 2.7% among films, against a bar of 2% and 22% for predicting no change", "least_change_taken_as_resolved": "4%"}, "mean coordination number": {"bar": "missed, with an error in a change of 13% (15% among films), against a bar of 10% and 69% for predicting no change", "least_change_taken_as_resolved": "17%"}}}, "atoms_in_the_cell": {"Ga": 20, "Mg": 9, "O": 53, "Zn": 14}, "density_g_per_cm3": 4.689, "youngs_modulus_gpa": 90.505, "mean_coordination": 4.302, "mean_bond_length_angstrom": 1.938, "formation_energy_ev_per_atom": -2.023, "bulk_modulus_gpa": 83.324, "shear_modulus_gpa": 34.309, "failures": [], "structure_from_the_learned_potential": {"cubic_cell_side_angstrom": 10.639, "positions_angstrom": {"Ga": [[6.683, 9.565, 1.294], [0.96, 2.994, 1.92], [6.326, 10.143, 7.17], [2.486, 2.415, 6.883], [8.728, 1.349, 6.408], [4.678, 10.414, 3.161], [3.582, 7.145, 6.105], [5.165, 2.295, 8.614], [9.53, 5.36, 2.96], [2.77, 2.367, 10.037], [7.584, 7.8, 10.097], [10.408, 3.282, 8.242], [7.828, 10.183, 4.177], [6.714, 5.495, 1.249], [1.696, 5.455, 9.686], [0.287, 0.913, 10.204], [3.703, 4.521, 1.472], [4.619, 7.958, 8.345], [10.61, 7.403, 8.399], [7.989, 4.325, 5.751]], "Mg": [[4.871, 10.457, 10.078], [9.92, 8.742, 1.685], [8.006, 7.529, 6.905], [1.183, 6.53, 1.596], [3.727, 10.568, 5.934], [1.997, 8.436, 3.899], [5.658, 2.147, 1.373], [2.363, 9.868, 8.499], [5.543, 5.127, 6.778]], "O": [[6.374, 9.49, 3.19], [10.143, 7.085, 3.009], [3.336, 9.794, 4.153], [8.062, 8.24, 1.201], [0.403, 4.728, 1.987], [6.379, 9.188, 10.113], [0.555, 9.35, 4.794], [1.181, 2.2, 3.589], [10.219, 1.484, 8.612], [2.665, 2.949, 1.184], [2.127, 6.793, 5.078], [4.217, 6.271, 7.702], [4.596, 9.879, 1.375], [8.909, 3.119, 6.818], [3.508, 4.473, 3.289], [10.391, 1.997, 1.0], [9.335, 4.504, 9.081], [7.036, 0.777, 1.211], [9.42, 4.461, 4.542], [2.802, 5.812, 0.523], [6.164, 3.625, 8.023], [9.298, 10.283, 2.938], [4.651, 1.823, 10.363], [5.155, 0.489, 8.2], [3.751, 2.21, 5.579], [8.011, 8.517, 5.072], [10.401, 1.148, 5.675], [1.597, 8.398, 1.932], [3.516, 8.809, 6.974], [1.225, 3.649, 9.616], [2.216, 0.592, 7.059], [2.08, 0.633, 10.027], [7.806, 1.284, 4.78], [4.884, 1.621, 3.128], [7.451, 5.679, 6.865], [6.269, 8.355, 7.588], [5.137, 6.638, 5.222], [0.484, 9.227, 8.209], [6.282, 3.904, 5.101], [6.902, 6.089, 10.136], [8.405, 4.835, 1.61], [1.036, 3.657, 6.698], [3.419, 2.954, 8.37], [3.628, 8.859, 9.642], [8.813, 7.935, 8.741], [0.245, 6.576, 10.41], [8.101, 10.628, 7.452], [1.484, 6.337, 8.113], [9.837, 10.142, 0.089], [6.155, 6.354, 2.737], [10.03, 6.949, 6.55], [5.476, 4.108, 1.166], [5.671, 0.018, 5.542]], "Zn": [[9.73, 4.988, 0.198], [7.506, 4.795, 8.721], [9.928, 7.882, 4.821], [3.047, 8.809, 0.848], [8.878, 0.861, 1.401], [0.63, 10.219, 6.516], [6.403, 7.678, 4.133], [3.225, 2.604, 3.775], [0.198, 0.415, 3.88], [0.049, 3.025, 5.083], [5.186, 5.131, 3.924], [9.281, 9.95, 8.841], [0.99, 5.771, 6.279], [5.841, 1.957, 4.937]]}}, "structure_relaxed_by_dft": {"cubic_cell_side_angstrom": 10.614, "positions_angstrom": {"Ga": [[6.66, 9.545, 1.286], [0.962, 2.99, 1.911], [6.302, 10.094, 7.149], [2.479, 2.412, 6.87], [8.712, 1.345, 6.411], [4.677, 10.389, 3.177], [3.562, 7.128, 6.105], [5.157, 2.275, 8.58], [9.499, 5.355, 2.94], [2.774, 2.357, 10.017], [7.546, 7.785, 10.052], [10.385, 3.283, 8.218], [7.812, 10.165, 4.176], [6.694, 5.494, 1.239], [1.734, 5.452, 9.64], [0.293, 0.895, 10.176], [3.697, 4.52, 1.475], [4.612, 7.92, 8.351], [10.594, 7.377, 8.391], [7.971, 4.321, 5.741]], "Mg": [[4.84, 10.436, 10.054], [9.884, 8.726, 1.685], [7.997, 7.507, 6.893], [1.179, 6.529, 1.57], [3.723, 10.556, 5.937], [1.995, 8.413, 3.889], [5.649, 2.144, 1.38], [2.363, 9.831, 8.478], [5.525, 5.106, 6.762]], "O": [[6.366, 9.462, 3.186], [10.115, 7.08, 2.988], [3.316, 9.778, 4.161], [8.028, 8.203, 1.192], [0.405, 4.73, 1.963], [6.366, 9.2, 10.063], [0.558, 9.318, 4.784], [1.178, 2.189, 3.581], [10.194, 1.477, 8.585], [2.675, 2.936, 1.192], [2.116, 6.769, 5.051], [4.204, 6.231, 7.704], [4.584, 9.863, 1.377], [8.9, 3.121, 6.808], [3.478, 4.479, 3.295], [10.365, 1.999, 0.986], [9.32, 4.523, 9.046], [7.023, 0.785, 1.214], [9.402, 4.457, 4.527], [2.814, 5.822, 0.519], [6.17, 3.597, 7.985], [9.279, 10.257, 2.936], [4.657, 1.81, 10.34], [5.093, 0.464, 8.152], [3.757, 2.197, 5.573], [7.993, 8.497, 5.083], [10.379, 1.135, 5.663], [1.574, 8.395, 1.933], [3.511, 8.793, 6.972], [1.223, 3.644, 9.603], [2.207, 0.591, 7.058], [2.095, 0.611, 10.014], [7.792, 1.302, 4.773], [4.878, 1.627, 3.127], [7.422, 5.674, 6.852], [6.259, 8.306, 7.572], [5.121, 6.618, 5.223], [0.489, 9.203, 8.203], [6.26, 3.903, 5.089], [6.83, 6.085, 10.089], [8.384, 4.818, 1.581], [1.033, 3.658, 6.674], [3.419, 2.965, 8.353], [3.614, 8.827, 9.636], [8.791, 7.918, 8.715], [0.264, 6.577, 10.358], [8.068, 10.602, 7.449], [1.507, 6.325, 8.064], [9.813, 10.107, 0.1], [6.137, 6.352, 2.736], [9.993, 6.916, 6.538], [5.466, 4.095, 1.167], [5.661, 0.001, 5.508]], "Zn": [[9.735, 4.969, 0.188], [7.485, 4.791, 8.701], [9.907, 7.853, 4.812], [3.02, 8.82, 0.855], [8.862, 0.867, 1.404], [0.633, 10.179, 6.504], [6.393, 7.661, 4.139], [3.217, 2.598, 3.771], [0.214, 0.408, 3.872], [0.04, 3.01, 5.065], [5.168, 5.121, 3.917], [9.247, 9.918, 8.829], [0.97, 5.745, 6.251], [5.833, 1.962, 4.934]]}}, "run_times": ["melt and quench on the learned potential PET-MAD-S 1.6 (with VASP's single points, to correct its pressure), 6 runs (96 to 98 atoms): 2,760 to 5,244 s each on 16 vCPUs (AMD EPYC).", "r²SCAN+rVV10 relaxation in VASP, 6 runs (96 to 98 atoms): 674 to 1,409 s each on 16 vCPUs (AMD EPYC).", "r²SCAN response to a field in VASP, 4 runs (96 to 98 atoms): 1,048 to 2,875 s each on 16 vCPUs (AMD EPYC, Intel Xeon).", "r²SCAN+rVV10 force constants in VASP, 4 runs (96 to 98 atoms): 1,195 to 1,357 s each on 16 vCPUs (AMD EPYC, Intel Xeon).", "r²SCAN+rVV10 elastic constants in VASP, 6 runs (96 to 98 atoms): 1,544 to 2,490 s each on 16 vCPUs (AMD EPYC, Intel Xeon).", "HSE06 levels in VASP, 4 runs (96 to 98 atoms): 186 to 213 s each on 16 vCPUs (Intel Xeon).", "r²SCAN optical spectrum in VASP, 4 runs (96 to 98 atoms): 1,423 to 1,817 s each on 16 vCPUs (AMD EPYC, Intel Xeon)."]}